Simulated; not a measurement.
{"formula": "Li4Fe3Sn2V3O16", "space_group": "P1", "property": "electric field gradients and quadrupole couplings", "method": {"name": "r²SCAN+U (U = 2.5 eV on Fe and 1 eV on V)", "program": "dft", "known_error": "In our tests on 74 crystals, none a known magnet or with a U, 83 quadrupole couplings lay typically 10% from the measured ones, but small ones can be far off, and in four salts with nearly degenerate d orbitals Fe's Mössbauer splittings were mostly 1.6 to 3 times too large."}, "notes": ["The gradients are for atoms at rest. Vzz is the tensor's principal value of largest size. A coupling is the size of eQVzz/h, for the isotope's tabulated quadrupole moment Q (Stone, IAEA, INDC(NDS)-0833, 2021). A site's number counts its element's sites in the structure's order.", "Spin–orbit coupling is left out, which can move the gradients at and beside Sn. In our tests it moved some heavy elements' by next to nothing, and Bi's in Bi₂Se₃ by over half.", "The gradients are those of the magnetic state, whose order, uneven filling of the orbitals or slight distortion can give a site a gradient or an asymmetry that the structure's symmetry forbids. Where it makes a site's atoms differ, the largest is given. An NQR line leaves out the hyperfine field of that order, which would split it.", "The remaining notes are on the crystal's structure and ground state.", "In our tests on oxides, the gap in r²SCAN with a U missed measured ones by 0.5 eV on average, and was about as often too wide as too narrow.", "r²SCAN+U can choose the wrong magnetic order, or give one to a crystal that really has none."], "caution": "Some of these results are doubtful; see the notes after them.", "structure": {"cell": {"a": 5.894, "b": 5.924, "c": 9.663, "alpha": 89.82, "beta": 90.11, "gamma": 119.8}, "sites": [["Li", "1a", 0, 0, 0], ["Li", "1a", 0.0016, 0.0016, 0.5016], ["Li", "1a", 0.3201, 0.6678, 0.0992], ["Li", "1a", 0.6527, 0.332, 0.5996], ["Fe", "1a", 0.6536, 0.8262, 0.7822], ["Fe", "1a", 0.8275, 0.1712, 0.2823], ["Fe", "1a", 0.8279, 0.6641, 0.2811], ["Sn", "1a", 0.3305, 0.6666, 0.5022], ["Sn", "1a", 0.6642, 0.3359, 0.0027], ["V", "1a", 0.1658, 0.3418, 0.784], ["V", "1a", 0.1647, 0.8276, 0.7733], ["V", "1a", 0.3389, 0.1732, 0.2745], ["O", "1a", 0.0025, 0.9904, 0.6883], ["O", "1a", 0.0128, 0.0107, 0.1868], ["O", "1a", 0.0263, 0.523, 0.6561], ["O", "1a", 0.1563, 0.3229, 0.3967], ["O", "1a", 0.1578, 0.8384, 0.3941], ["O", "1a", 0.3206, 0.169, 0.8913], ["O", "1a", 0.3152, 0.6896, 0.89], ["O", "1a", 0.4679, 0.9643, 0.6539], ["O", "1a", 0.4727, 0.5164, 0.6564], ["O", "1a", 0.5005, 0.4752, 0.1547], ["O", "1a", 0.5028, 0.0357, 0.1543], ["O", "1a", 0.6305, 0.3196, 0.3877], ["O", "1a", 0.6747, 0.8401, 0.3955], ["O", "1a", 0.8343, 0.6798, 0.8979], ["O", "1a", 0.8385, 0.1671, 0.8936], ["O", "1a", 0.9556, 0.4811, 0.1572]], "relaxed_in": "r²SCAN+U (U = 2.5 eV on Fe and 1 eV on V)", "starting_structure": "a calculated one from the Materials Project"}, "values": {"sites": {"Li1": {"Vzz_1e21_V_per_m2": -0.062, "asymmetry": 0.55, "isotope": "7Li", "quadrupole_coupling_size_MHz": 0.06, "highest_NQR_line_MHz": 0.031}, "Li2": {"Vzz_1e21_V_per_m2": -0.058, "asymmetry": 0.34, "isotope": "7Li", "quadrupole_coupling_size_MHz": 0.056, "highest_NQR_line_MHz": 0.029}, "Li3": {"Vzz_1e21_V_per_m2": 0.077, "asymmetry": 0.26, "isotope": "7Li", "quadrupole_coupling_size_MHz": 0.075, "highest_NQR_line_MHz": 0.038}, "Li4": {"Vzz_1e21_V_per_m2": 0.095, "asymmetry": 0.27, "isotope": "7Li", "quadrupole_coupling_size_MHz": 0.092, "highest_NQR_line_MHz": 0.046}, "Fe1": {"Vzz_1e21_V_per_m2": 1.73, "asymmetry": 0.63}, "Fe2": {"Vzz_1e21_V_per_m2": 2.77, "asymmetry": 0.86}, "Fe3": {"Vzz_1e21_V_per_m2": 3.21, "asymmetry": 0.77}, "Sn1": {"Vzz_1e21_V_per_m2": 2.37, "asymmetry": 0.96}, "Sn2": {"Vzz_1e21_V_per_m2": -2.61, "asymmetry": 0.4}, "V1": {"Vzz_1e21_V_per_m2": -7.37, "asymmetry": 0.27, "Vzz_axis": "towards a neighbouring O", "isotope": "51V", "quadrupole_coupling_size_MHz": 9.27, "highest_NQR_line_MHz": 1.97}, "V2": {"Vzz_1e21_V_per_m2": 2.66, "asymmetry": 0.77, "Vzz_axis": "towards a neighbouring O", "isotope": "51V", "quadrupole_coupling_size_MHz": 3.34, "highest_NQR_line_MHz": 0.671}, "V3": {"Vzz_1e21_V_per_m2": 3.68, "asymmetry": 0.32, "Vzz_axis": "towards a neighbouring O", "isotope": "51V", "quadrupole_coupling_size_MHz": 4.63, "highest_NQR_line_MHz": 0.982}, "O1": {"Vzz_1e21_V_per_m2": -1.32, "asymmetry": 0.8, "isotope": "17O", "quadrupole_coupling_size_MHz": 0.819, "highest_NQR_line_MHz": 0.224}, "O2": {"Vzz_1e21_V_per_m2": -1.71, "asymmetry": 0.46, "isotope": "17O", "quadrupole_coupling_size_MHz": 1.06, "highest_NQR_line_MHz": 0.305}, "O3": {"Vzz_1e21_V_per_m2": -3.1, "asymmetry": 0.67, "isotope": "17O", "quadrupole_coupling_size_MHz": 1.92, "highest_NQR_line_MHz": 0.535}, "O4": {"Vzz_1e21_V_per_m2": 6.39, "asymmetry": 0.96, "isotope": "17O", "quadrupole_coupling_size_MHz": 3.96, "highest_NQR_line_MHz": 1.05}, "O5": {"Vzz_1e21_V_per_m2": 6.34, "asymmetry": 1.0, "isotope": "17O", "quadrupole_coupling_size_MHz": 3.92, "highest_NQR_line_MHz": 1.04}, "O6": {"Vzz_1e21_V_per_m2": 5.6, "asymmetry": 0.67, "isotope": "17O", "quadrupole_coupling_size_MHz": 3.46, "highest_NQR_line_MHz": 0.967}, "O7": {"Vzz_1e21_V_per_m2": -2.3, "asymmetry": 0.09, "isotope": "17O", "quadrupole_coupling_size_MHz": 1.42, "highest_NQR_line_MHz": 0.426}, "O8": {"Vzz_1e21_V_per_m2": -3.15, "asymmetry": 0.82, "isotope": "17O", "quadrupole_coupling_size_MHz": 1.95, "highest_NQR_line_MHz": 0.531}, "O9": {"Vzz_1e21_V_per_m2": 3.69, "asymmetry": 0.79, "isotope": "17O", "quadrupole_coupling_size_MHz": 2.28, "highest_NQR_line_MHz": 0.626}, "O10": {"Vzz_1e21_V_per_m2": -3.28, "asymmetry": 0.62, "isotope": "17O", "quadrupole_coupling_size_MHz": 2.03, "highest_NQR_line_MHz": 0.572}, "O11": {"Vzz_1e21_V_per_m2": -3.4, "asymmetry": 0.7, "isotope": "17O", "quadrupole_coupling_size_MHz": 2.1, "highest_NQR_line_MHz": 0.585}, "O12": {"Vzz_1e21_V_per_m2": -2.19, "asymmetry": 0.16, "isotope": "17O", "quadrupole_coupling_size_MHz": 1.35, "highest_NQR_line_MHz": 0.404}, "O13": {"Vzz_1e21_V_per_m2": 6.15, "asymmetry": 0.78, "isotope": "17O", "quadrupole_coupling_size_MHz": 3.81, "highest_NQR_line_MHz": 1.04}, "O14": {"Vzz_1e21_V_per_m2": 6.19, "asymmetry": 0.88, "isotope": "17O", "quadrupole_coupling_size_MHz": 3.83, "highest_NQR_line_MHz": 1.03}, "O15": {"Vzz_1e21_V_per_m2": 5.73, "asymmetry": 0.48, "isotope": "17O", "quadrupole_coupling_size_MHz": 3.55, "highest_NQR_line_MHz": 1.02}, "O16": {"Vzz_1e21_V_per_m2": -3.62, "asymmetry": 0.86, "isotope": "17O", "quadrupole_coupling_size_MHz": 2.24, "highest_NQR_line_MHz": 0.606}}}, "ground_state": {"method": "r²SCAN+U", "program": "dft", "energy_above_hull_meV_per_atom": 42, "magnetic_order": "antiferromagnetic", "kind_of_order_is_decided_in_this_method": false}, "notes_on_the_results": {"notes": ["By Löwdin's projections, V1's d orbitals hold 3.28 electrons, and dxy + dx²−y² − (dxz + dyz)/2 − dz² is −0.63, with z along the axis of Vzz; V2's d orbitals hold 3.16 electrons, and dxy + dx²−y² − (dxz + dyz)/2 − dz² is +0.53, with z along the axis of Vzz; V3's d orbitals hold 3.14 electrons, and dxy + dx²−y² − (dxz + dyz)/2 − dz² is +0.59, with z along the axis of Vzz. These counts move charge from anions to cations, so they compare only between sites with like neighbours, and to about 0.03 electron. A positive imbalance makes Vzz more positive, but uneven p orbitals, which aren't counted, often outweigh it.", "Where the asymmetry is near 1, Vzz's sign and axis say little.", "The remaining notes are on the crystal's structure and ground state.", "The magnetic order is undecided, since the lowest states are too close to rank with confidence.", "The gap depends on the order: in r²SCAN+U and on the same k-points, another state, with a net moment of 9.0 μB per formula unit, has a gap that is 0.12 eV narrower.", "The electrons with a U may settle in several states, and this is the lowest that a search found in this cell."]}, "run_times": {"this_property": ["r²SCAN+U single point with electric field gradients (56 atoms, 84 k-points, spin-polarised): 11 min on 16 vCPUs (AMD EPYC).", "r²SCAN+U single point (56 atoms, 84 k-points, spin-polarised): 17 min on 16 vCPUs (Intel Xeon).", "Together these used 7.3 vCPU-hours."]}}